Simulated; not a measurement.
{"formula": "EuPd2P2", "space_group": "I4/mmm", "property": "Mössbauer parameters", "of": {"nucleus": "151Eu"}, "method": {"name": "r²SCAN", "program": "dft", "known_error": "In our tests its isomer shifts missed 26 measured ones by 1.3 mm/s on average, of a range of 14."}, "notes": ["The parameters are for atoms at rest. Velocities are for the γ ray of 21.54 keV. The coupling is eQVzz, for the ground level's tabulated quadrupole moment Q of +903 mb (Stone, IAEA, INDC(NDS)-0833, 2021).", "The isomer shift is against EuF₃, from the density at the nucleus by a straight line that is fitted to the measured shifts of 26 sites. It spreads the shifts of Eu(II) about half as widely again as they are measured. For Eu(III) it has held only in oxides and a fluoride. Beside Cl and Br, r²SCAN left that ion partly divalent, and its shift 4 mm/s too low. We haven't compared this nucleus's calculated couplings with measured ones.", "Spin–orbit coupling is left out, which can move the gradients at and beside Eu. In our tests it moved some heavy elements' by next to nothing, and Bi's in Bi₂Se₃ by over half.", "The gradients are those of the magnetic state, whose order, uneven filling of the orbitals or slight distortion can give a site a gradient or an asymmetry that the structure's symmetry forbids.", "In a metal, Eu that is really trivalent or of intermediate valence can come out too nearly divalent, with a shift that is several mm/s too low.", "The remaining notes are on the crystal's structure and ground state.", "r²SCAN puts Eu's filled 4f levels too high, which narrows the gap of a compound of divalent Eu or closes it, and its volume can be 5% too small.", "r²SCAN can choose the wrong magnetic order in a metal."], "caution": "The crystal's structure or ground state is in some doubt; see the notes after the results.", "values": {"sites": {"Eu": {"isomer_shift_mm_per_s": -8.7, "quadrupole_coupling_mm_per_s": -2.81, "Vzz_1e21_V_per_m2": -2.24, "asymmetry": 0.19, "Vzz_axis": "along c"}}}, "structure": {"cell": {"a": 4.176, "c": 9.816}, "sites": [["Eu", "2a", 0, 0, 0], ["Pd", "4d", 0, 0.5, 0.25], ["P", "4e", 0, 0, 0.3876]], "relaxed_in": "r²SCAN", "starting_structure": "a calculated one from the Materials Project"}, "ground_state": {"method": "r²SCAN", "program": "dft", "energy_above_hull_meV_per_atom": 0, "magnetic_order": "antiferromagnetic"}, "notes_on_the_results": {"notes": ["No hyperfine field is given, since in our tests at Eu and Gd its contact part was 3 to 8 times the whole measured field.", "The remaining notes are on the crystal's structure and ground state.", "Learned potentials relaxed some other structures of this formula and put them higher, and DFT didn't calculate them, so one may still be lower."]}, "run_times": {"this_property": ["r²SCAN single point with electric field gradients, 2 runs (10 atoms, spin-polarised): 1.7 min (1,152 k-points) and 2.7 min (2,688 k-points) on 16 vCPUs (AMD EPYC)."]}}